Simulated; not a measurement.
{"formula": "Ca2La3Sn3", "space_group": "P6_3/mcm", "property": "electron–phonon coupling and superconductivity", "method": {"name": "An attempt at harmonic phonons and their coupling to the electrons by linear response in r²SCAN, without spin–orbit coupling, and then at the isotropic Eliashberg equations, with an assumed μ* of 0.13, the conventional value (arXiv:cond-mat/9604124), which we take at the phonons' root mean square energy", "program": "dft", "known_error": "In our tests on 39 superconductors it gave 0.3 to 5.5 times the measured transition temperature, and typically 1.3 times, on 20 its λ was typically 1.5 times the value inferred from experiment, and a few metals that hardly superconduct, or don't, got transitions of up to 12 K."}, "notes": ["The remaining notes are on the crystal's structure and ground state.", "r²SCAN can give a metal moments that are too large, or that the real one lacks, and can choose the wrong order."], "caution": "Some of these results are doubtful; see the notes after them.", "values": {"electron_phonon_coupling_lambda": null, "superconducting_temperature_K": null}, "structure": {"cell": {"a": 9.468, "c": 6.911}, "sites": [["Ca", "4d", "1/3", "2/3", 0], ["La", "6g", 0.2658, 0, 0.25], ["Sn", "6g", 0.6172, 0, 0.25]], "relaxed_in": "r²SCAN", "starting_structure": "a calculated one from the Alexandria database"}, "ground_state": {"method": "r²SCAN", "program": "dft", "energy_above_hull_meV_per_atom": 0, "magnetic_order": "ferromagnetic", "kind_of_order_is_decided_in_this_method": false}, "notes_on_the_results": {"notes": ["No value is given. The ground state has moments, which a run in PBEsol didn't keep, and this calculation is of the crystal without them.", "The run for the linear response has 5.1 times as many states at the Fermi level as the ground state's, so its coupling could be that of another state. Relaxed again, its volume is 0.1% larger. The run's numbers follow all the same. They may be far off.", "The DFT code relaxed the crystal again in r²SCAN, where its volume is 0.1% larger. Linear response gave its harmonic phonons and their coupling to the electrons, on a mesh that stands for a supercell 14 Å wide. The electrons' smearing of 0.4 eV, with which the phonons were calculated, can hide a weak charge-density wave. For the sums over the Fermi surface, the phonons and their coupling were interpolated onto a much denser mesh.", "Coupling: λ = 0.69, with 0.76 states per eV per atom at r²SCAN's Fermi level. The density of states is averaged over much less than 0.1 eV, and a mean over that range differs from it. The phonons that couple have a logarithmic mean of 7.9 meV and a root mean square of 9.2 meV, so λ⟨ω²⟩ = 59 meV². That product goes inversely as the mass of the atoms that move, so it weighs light atoms most, and compares the strength of scattering only between crystals of like masses. The highest phonon is 29.0 meV.", "Phonons under 7.1 meV give half of λ. By wavevector, the 46% of the zone that couples most strongly gives half. The three lowest of the 48 branches give 22%. By the atoms that move, Ca gives 0.05, La gives 0.43 and Sn gives 0.21.", "Transition: the isotropic Eliashberg equations give 2.2 K with an assumed repulsion of μ* = 0.13 at the phonons' root mean square energy, 2.9 K with 0.10 and 1.5 K with 0.16. McMillan's formula gives 2.3 K, and Allen and Dynes's 2.4 K.", "The anisotropic equations, which let the gap vary over the Fermi surface as it can in a clean crystal, and follow the density of states away from the Fermi level, give 3.0 K. At a quarter of that temperature, the middle 90% of the states at the Fermi level have gaps of 0.19 to 0.54 meV, a spread of 87% of their mean.", "The coupling makes the electrons 1 + λ = 1.69 times as heavy, and with that their heat capacity over the temperature is γ = 24.29 mJ/(mol K²) per formula unit. The bands alone give a plasma energy of E = 1.8 eV and a Fermi speed of v = 0.24 × 10⁶ m/s, in the mean over directions. Without defects, the London penetration depth is then ħc√(1 + λ)/E = 140 nm. Mitrović's fit gives a superconducting gap of Δ = 0.334 meV for the isotropic transition, and so a coherence length of ħv/(πΔ(1 + λ)) = 88.4 nm.", "With an eighth of the points on the mesh for the Fermi surface, λ comes out 1% higher, and the transition within 0.1 K. The density of states on the mesh for the Fermi surface is 5% above the converged one, so λ is probably about as much too high. The figure that is given for the states at the Fermi level is the converged one, and not the mesh's. The phonons' own mesh wasn't refined.", "The Fermi level lies on a narrow peak, where the density of states is 56% above its mean over about 0.2 eV either way. The smeared phonons don't feel that peak, and scattering would wash it out, so λ may be too high.", "The remaining notes are on the crystal's structure and ground state.", "The magnetic order is undecided, since a rougher run with opposed spins, which are slight within the atomic spheres, ended near or below parallel spins and wasn't followed up."]}, "run_times": {"this_property": ["r²SCAN single point, 2 runs (16 atoms): 19 s (36 k-points) and 59 s (189 k-points) on 4 vCPUs (Intel Xeon).", "r²SCAN relaxation (16 atoms, 96 k-points, 5 steps): 15 s on 16 vCPUs (Intel Xeon).", "r²SCAN DFPT electron–phonon coupling with its ground state, Boltzmann resistivity and Eliashberg equations (16 atoms, 4×4×4 k-mesh, 2×2×2 q-mesh, 12×12×12 fine k- and q-mesh): 19 min on 60 vCPUs (Intel Xeon).", "Together these used 19 vCPU-hours."]}}